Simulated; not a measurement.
{"formula": "CoHf6N4", "space_group": "Cmcm", "property": "plasma frequency and Fermi velocity", "method": {"name": "r²SCAN", "program": "The DFT code and BoltzTraP2 26.3.1", "known_error": "In our tests on 28 metals, its plasma frequencies missed the measured ones by 13% in the median and were mostly too high, most of all in the magnets Fe and FeSn, at 1.7 and 2.6 times the measured."}, "notes": ["BoltzTraP2 interpolated the bands from 926 irreducible k-points. The sums over the Fermi surface are at 300 K, without spin–orbit coupling. The plasma frequency is Drude's, unscreened. All electrons are taken to have one mean free path λ, which isn't calculated. Correlations that make electrons heavier are left out.", "These are the figures of the magnetic order that is given, and can change much with that order.", "The remaining notes are on the crystal's structure and ground state.", "r²SCAN can give a metal moments that are too large, or that the real one lacks, and can choose the wrong order."], "structure": {"cell": {"a": 3.22, "b": 10.815, "c": 16.854}, "sites": [["Co", "4c", 0, 0.16, 0.25], ["Hf", "4a", 0, 0, 0], ["Hf", "4c", 0, 0.8414, 0.25], ["Hf", "8f", 0, 0.2738, 0.0824], ["Hf", "8f", 0, 0.4571, 0.6562], ["N", "8f", 0, 0.0934, 0.6194], ["N", "8f", 0, 0.3624, 0.5383]], "relaxed_in": "r²SCAN", "starting_structure": "a calculated one from the Alexandria database"}, "values": {"plasma_frequency_eV": 3.35, "rms_fermi_velocity_1e5_m_per_s": 4.24, "resistivity_times_mean_free_path_1e-16_ohm_m2": 19.6, "lowest_plasma_frequency_eV": 2.3, "highest_plasma_frequency_eV": 3.83, "resistivity_times_mean_free_path_along_best_axis_1e-16_ohm_m2": 15.1, "resistivity_times_mean_free_path_along_worst_axis_1e-16_ohm_m2": 34.2}, "ground_state": {"method": "r²SCAN", "program": "dft", "energy_above_hull_meV_per_atom": 1, "magnetic_order": "antiferromagnetic"}, "notes_on_the_results": {"notes": ["The plasma frequency is 3.83 eV along a, 3.69 along b and 2.30 along c, with a root mean square of 3.35. On their own k-mesh, these sums have 0.32 states per eV and atom at the Fermi level.", "The resistivity times λ is 15.1 × 10⁻¹⁶ Ω m² along a, 17.4 along b and 34.2 along c, with a harmonic mean of 19.6."]}, "run_times": {"this_property": ["r²SCAN single point with band energies, 8 runs (22 atoms, 640 k-points, spin-polarised): from 3.2 min (bands at 408 k-points) to 10 min (bands at 320 k-points) on 16 vCPUs, summing to 47 min.", "BoltzTraP2, band interpolation and Boltzmann transport, 4 runs (22 atoms, 18 bands): from 3 s (72 irreducible k-points) to 8 s (926 irreducible k-points) on 4 vCPUs (AMD EPYC), summing to 19 s.", "Together these used 12 vCPU-hours."]}}